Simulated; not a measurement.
{"formula": "Nd3Ni2Sn7", "space_group": "Cmmm", "property": "surface energy and work function", "of": {"face": "(1 5 1)", "termination": "Ni, with NdSn3 at 0.82 Å beneath it as cut"}, "method": {"name": "r²SCAN on a slab", "program": "our DFT code", "known_error": "In our r²SCAN tests, work functions were 0.2 eV too low on average and up to 0.7 (37 faces of 16 crystals), and five elements' mean surface energies within 21% of measurement; compounds' are untested."}, "notes": ["The slab has no spin, so any moment that Ni would take up at the face is left out.", "The surface stress is rough: in our test on one face of a metal, it went from 0.8 to 1.9 N/m with the mesh and the thickness.", "The cut breaks 15.5 Nd–Sn (3.24 to 3.50 Å), 8.7 Sn–Sn (2.88 to 3.37 Å), 5.8 Nd–Ni (3.52 to 3.60 Å) and 3.9 Ni–Sn (2.51 to 2.52 Å) bonds per nm², for the two new faces together.", "The slab is bare and stoichiometric. A learned potential (PET-OMat) chose its cut and starting positions, from which r²SCAN relaxed it. A reconstruction may have been missed, and no other thickness was tried.", "The values leave out spin–orbit coupling.", "The remaining notes are on the crystal's structure and ground state.", "Nd is calculated as trivalent, with its 4f electrons held in the core, so their moment and levels are left out. Its PAW file is pslibrary's, regenerated with an added f projector that was set by agreement with VASP.", "The ground state's values with spin–orbit coupling are our DFT code's without it, plus the changes that VASP finds in r²SCAN, since our DFT code can't add it with our PAW files that hold 4f electrons in the core."], "structure": {"cell": {"a": 4.591, "b": 27.448, "c": 4.571}, "sites": [["Nd", "2a", 0, 0, 0], ["Nd", "4j", 0, 0.3148, 0.5], ["Ni", "4i", 0, 0.1283, 0], ["Sn", "2c", 0.5, 0, 0.5], ["Sn", "4i", 0, 0.2184, 0], ["Sn", "4i", 0, 0.4096, 0], ["Sn", "4j", 0, 0.0901, 0.5]], "relaxed_in": "r²SCAN", "starting_structure": "a calculated one from the Materials Project", "slab": {"atoms": 48, "thickness_A": 11.2, "surface_cell": {"a": 6.48, "b": 16.02, "gamma": 95.9}}}, "values": {"surface_energy_J_per_m2": 0.76, "work_function_eV": 3.93, "tensile_surface_stress_averaged_over_directions_N_per_m": 0.6, "outer_atoms_move_out_from_slab_middle_A": {"Ni": -0.65}}, "ground_state": {"method": "r²SCAN", "program": "our DFT code", "energy_above_hull_meV_per_atom": 21, "magnetic_order_without_4f_moments": "none"}, "notes_on_the_results": {"notes": ["Relaxing forms new Nd–Ni bonds of 2.72 Å in place of severed ones."]}, "run_times": {"this_property": ["The learned potential PET-OMat, first guess at the structure, which DFT may not use (12 atoms): 8 s on 4 vCPUs (AMD EPYC).", "The learned potential PET-OMat, screening and relaxations of candidate slabs, 4 runs: from 29 s (at most 112 atoms, 1 face) to 4.6 min (at most 112 atoms, 15 faces) on 16 vCPUs (AMD EPYC), summing to 6.8 min.", "Our DFT code, r²SCAN relaxation in a fixed cell, 4 runs (cell with vacuum): from 30 s (12 atoms, 64 k-points, 6 steps) to 1.8 min (48 atoms, 18 k-points, 8 steps) on 16 vCPUs (AMD EPYC), summing to 4.5 min.", "Our DFT code, r²SCAN single point, 8 runs: from 14 s (12 atoms, 144 k-points, cell with vacuum) to 2.0 min (48 atoms, 36 k-points, cell with vacuum) on 16 vCPUs (AMD EPYC), summing to 7.9 min.", "Together these used 5.1 vCPU-hours.", "These runs were for 4 cuts of its faces together."]}}